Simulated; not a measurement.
{"formula": "Sr3AgSn2", "space_group": "Pnma", "property": "band gap", "method": {"name": "HSE06, without phonons or spin–orbit coupling", "program": "dft", "known_error": "In our tests HSE06 closed several narrow gaps, of up to 0.3 eV, and an optical one of 0.75 eV. A zero can also be false where the real crystal has a lower symmetry."}, "structure": {"cell": {"a": 13.33, "b": 4.704, "c": 13.171}, "sites": [["Sr", "4c", 0.0511, 0.25, 0.1239], ["Sr", "4c", 0.2148, 0.25, 0.8009], ["Sr", "4c", 0.3816, 0.25, 0.055], ["Ag", "4c", 0.1275, 0.25, 0.3728], ["Sn", "4c", 0.3047, 0.25, 0.494], ["Sn", "4c", 0.4789, 0.25, 0.812]], "relaxed_in": "r²SCAN", "starting_structure": "a calculated one from the Alexandria database"}, "values": {"band_gap_eV": 0.0, "band_gap_with_spin_orbit_eV": null}, "ground_state": {"method": "r²SCAN", "program": "dft", "energy_above_hull_meV_per_atom": 37, "band_gap_eV": 0.0, "band_gap_with_spin_orbit_eV": 0.0, "magnetic_order": "none"}, "notes_on_the_results": {"notes": ["HSE06 with spin–orbit coupling wasn't run, since so plain a metal would have no gap with it either."]}, "run_times": {"this_property": ["HSE06 single point with band energies (24 atoms, 6 k-points, bands at 9 k-points): 70 s on 32 vCPUs (Intel Xeon)."]}}